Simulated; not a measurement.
{"formula": "MnS2", "space_group": "R-3m", "property": "one free layer's structure and bands, and the energy to peel it off the crystal", "method": {"name": "r²SCAN+rVV10, with HSE06 for the gap that is marked so", "program": "dft", "known_error": "Layers with moments or a Hubbard U are all but untested against measurement, and in our tests of r²SCAN+rVV10 on others its exfoliation energies lay within the wide scatter of measurements for three crystals and 35% under the one measurement for a fourth, the gaps of 11 monolayers were on average a fifth narrower than tunnelling spectra give on a substrate (which itself narrows them), and the ionisation energies of three dichalcogenides were within 0.15 eV of the usual values on a substrate, so that with the narrow gaps their affinities came out 0.4 to 0.6 eV too large, while wide-gap BN's ionisation energy was 1.5 eV too small. Those tests were all without HSE06."}, "notes": ["The layer's values leave out spin–orbit coupling.", "The free layer keeps the order of spins that it has within the crystal, though the crystal as a whole is antiferromagnetic, and no other was tried.", "The shortest contact between the crystal's layers is S–S.", "The layer was relaxed with about 14 Å of vacuum between its images, keeping its symmetry, and wasn't tested for distortions or unstable vibrations. Its cell is converged to about 0.3% by its stress, with any steps made between relaxations in fixed cells.", "The space group and the ground state are the bulk crystal's, as are the sizes of the errors in the later notes, though their warnings about the method hold for the layer too.", "The remaining notes are on the crystal's structure and ground state.", "Without a U, the gap in r²SCAN+rVV10 of a compound with moments on an open d shell can be several times too narrow.", "r²SCAN+rVV10 can choose the wrong magnetic order, or give one to a crystal that really has none."], "caution": "Some of these results are doubtful; see the notes after them.", "values": {"exfoliation_energy_meV_per_Å2": 19.2, "exfoliation_energy_meV_per_atom": 63, "exfoliation_energy_from_a_better_stacking_meV_per_Å2": 19.5, "layer_band_gap_eV": 0.55, "layer_gap_is_direct": false, "layer_least_direct_gap_within_one_spin_eV": 0.8, "layer_valence_top_at": "Γ", "layer_conduction_bottom_at": "M", "layer_band_gap_hse06_eV": 0.72, "layer_ionisation_energy_eV": 5.99, "layer_electron_affinity_eV": 5.44, "layer_magnetic_order": "ferromagnetic", "layer_net_moment_μB_per_formula_unit": 3.0, "layer_thickness_between_outermost_nuclei_Å": 2.62, "layer_strain_when_freed_percent": -0.2, "layer_spacing_in_the_crystal_Å": 5.68, "shortest_contact_between_layers_Å": 3.59}, "structure": {"free_layer": {"layer_group_in_its_standard_setting": "p-3m1", "cell": {"a": 3.349, "b": 3.349, "gamma": 120.0}, "columns": ["element", "x", "y", "height_Å", "moment_within_its_sphere_μB"], "atoms": [["Mn", 0.0, 0.0, 0.0, 3.0], ["S", 0.3333, 0.6667, -1.311, -0.08], ["S", 0.6667, 0.3333, 1.311, -0.08]], "relaxed_in": "r²SCAN+rVV10"}, "bulk_crystal": {"cell": {"a": 3.355, "c": 34.104}, "sites": [["Mn", "6c", 0, 0, 0.0825], ["S", "6c", 0, 0, 0.2124], ["S", "6c", 0, 0, 0.3776]], "relaxed_in": "r²SCAN+rVV10", "starting_structure": "a calculated one from the Open Quantum Materials Database"}}, "ground_state": {"method": "r²SCAN+rVV10", "program": "dft", "energy_above_hull_meV_per_atom": 0, "magnetic_order": "antiferromagnetic", "kind_of_order_is_decided_in_this_method": false}, "notes_on_the_results": {"notes": ["By an estimate from runs of rigid layers, the crystal would gain 0.3 meV/Å² by sliding its layers to another stacking.", "The edges of the layer's gap belong to opposite spins.", "Where the edges lie is less sure than the gap, since other valleys may come close.", "In HSE06, by the DFT code, at the same positions and without spin–orbit coupling, the layer's gap is 0.72 eV. The crystal's gap in HSE06 is 0.74 eV.", "The remaining notes are on the crystal's structure and ground state.", "The magnetic order is undecided, since the lowest states are too close to rank with confidence.", "The gap depends on the order: in r²SCAN+rVV10 and on the same k-points, another state, with a net moment of 3.0 μB per formula unit, has a gap that is 0.28 eV narrower."]}, "run_times": {"this_property": ["r²SCAN+rVV10 single point, 9 runs (spin-polarised): from 7 s (3 atoms, 81 k-points, cell with vacuum) to 26 s (6 atoms, 324 k-points) on 4 vCPUs (Intel Xeon), summing to 2.8 min.", "r²SCAN+rVV10 single point, 2 runs (6 atoms, 324 k-points, spin-polarised): 16 to 17 s each on 16 vCPUs (Intel Xeon).", "r²SCAN+rVV10 relaxation in a fixed cell, 3 runs (3 atoms, 81 k-points, spin-polarised, cell with vacuum, 3 steps): 8 s each on 4 vCPUs (Intel Xeon), summing to 24 s.", "r²SCAN+rVV10 single point with band energies, 2 runs (3 atoms, 81 k-points, spin-polarised, cell with vacuum): 12 s (bands at 30 k-points) and 21 s (bands at 104 k-points) on 4 vCPUs (Intel Xeon).", "HSE06 single point with band energies, 5 runs (spin-polarised): from 9 s (3 atoms, 36 k-points, bands at 2 k-points, cell with vacuum) to 42 s (6 atoms, 100 k-points, bands at 4 k-points) on 16 vCPUs, summing to 1.9 min.", "PBEsol+U single point, 12 runs (25 k-points, spin-polarised): from 3 s (3 atoms, cell with vacuum) to 10 s (6 atoms) on 4 vCPUs (Intel Xeon), summing to 76 s.", "PBEsol+U search for the lowest filling of the orbitals, 2 runs (25 k-points, spin-polarised, light settings): 3 s (3 atoms, cell with vacuum) and 3 s (6 atoms) on 4 vCPUs (Intel Xeon).", "Together these used 60 vCPU-minutes."]}}